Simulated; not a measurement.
{"formula": "Bi2MgS4", "space_group": "R-3m", "property": "one free layer's structure and bands, and the energy to peel it off the crystal", "method": {"name": "r²SCAN+rVV10, with HSE06 for the gap that is marked so", "program": "dft", "known_error": "In our tests its exfoliation energies lay within the wide scatter of measurements for three crystals and 35% under the one measurement for a fourth, the gaps of 11 monolayers were on average a fifth narrower than tunnelling spectra give on a substrate (which itself narrows them), and the ionisation energies of three dichalcogenides were within 0.15 eV of the usual values on a substrate, so that with the narrow gaps their affinities came out 0.4 to 0.6 eV too large, while wide-gap BN's ionisation energy was 1.5 eV too small. Those tests were all without HSE06."}, "notes": ["The layer's other figures leave out spin–orbit coupling.", "The shortest contact between the crystal's layers is S–S.", "The layer was relaxed with about 14 Å of vacuum between its images, keeping its symmetry, and wasn't tested for distortions or unstable vibrations. Its cell is converged to about 0.3% by its stress, with any steps made between relaxations in fixed cells.", "The space group and the ground state are the bulk crystal's, as are the sizes of the errors in the later notes, though their warnings about the method hold for the layer too.", "The remaining notes are on the crystal's structure and ground state.", "Without spin–orbit coupling, the gap in r²SCAN+rVV10 of a compound of Pb, Bi or Po can be far wider than the real one, as it is in PbTe and Bi₂Te₃.", "With spin–orbit coupling a gap in r²SCAN+rVV10 is usually too narrow, so it needn't be nearer the real one than the gap without."], "caution": "Some of these results are doubtful; see the notes after them.", "values": {"exfoliation_energy_meV_per_Å2": 17.2, "exfoliation_energy_meV_per_atom": 33, "layer_band_gap_eV": 1.84, "layer_gap_is_direct": false, "layer_least_direct_gap_eV": 2.07, "layer_valence_top_at": "a point 0.2 of the way from Γ to K", "layer_conduction_bottom_at": "Γ", "layer_band_gap_hse06_eV": 2.11, "layer_band_gap_with_spin_orbit_eV": 1.21, "layer_ionisation_energy_eV": 6.43, "layer_electron_affinity_eV": 4.59, "layer_magnetic_order": "none", "layer_thickness_between_outermost_nuclei_Å": 9.62, "layer_strain_when_freed_percent": 0.0, "layer_spacing_in_the_crystal_Å": 12.47, "shortest_contact_between_layers_Å": 3.65}, "structure": {"free_layer": {"layer_group_in_its_standard_setting": "p-3m1", "cell": {"a": 3.925, "b": 3.925, "gamma": 120.0}, "columns": ["element", "x", "y", "height_Å"], "atoms": [["Mg", 0.0, 0.0, 0.0], ["Bi", 0.6667, 0.3333, -3.339], ["Bi", 0.3333, 0.6667, 3.339], ["S", 0.0, 0.0, -4.808], ["S", 0.3333, 0.6667, -1.386], ["S", 0.6667, 0.3333, 1.386], ["S", 0.0, 0.0, 4.808]], "relaxed_in": "r²SCAN+rVV10"}, "bulk_crystal": {"cell": {"a": 3.925, "c": 37.413}, "sites": [["Mg", "3a", 0, 0, 0], ["Bi", "6c", 0, 0, 0.4225], ["S", "6c", 0, 0, 0.1285], ["S", "6c", 0, 0, 0.2963]], "relaxed_in": "r²SCAN+rVV10", "starting_structure": "a guess, made by putting other elements into a structure that a learned potential had relaxed, and scaling its cell"}}, "ground_state": {"method": "r²SCAN+rVV10", "program": "dft", "energy_above_hull_meV_per_atom": 48, "magnetic_order": "none"}, "notes_on_the_results": {"notes": ["Where the edges lie is less sure than the gap, since other valleys may come close.", "In HSE06, by the DFT code, at the same positions and without spin–orbit coupling, the layer's gap is 2.11 eV, indirect by 0.22 eV. The crystal's gap in HSE06 is 1.76 eV.", "In the DFT code's r²SCAN+rVV10, the layer's gap is 1.21 eV with spin–orbit coupling and 1.84 eV without.", "The remaining notes are on the crystal's structure and ground state.", "Another structure of this formula, one from OQMD in space group C2/m, lies 48 meV per atom below the crystal."]}, "run_times": {"this_property": ["r²SCAN+rVV10 single point, 8 runs (7 atoms): from 5 s to 8 s (both of those: 108 k-points) on 4 vCPUs (AMD EPYC), summing to 47 s.", "r²SCAN+rVV10 relaxation in a fixed cell, 2 runs (7 atoms, 36 k-points, cell with vacuum): 8 s (4 steps) and 9 s (6 steps) on 4 vCPUs (AMD EPYC).", "r²SCAN+rVV10 single point with band energies, 12 runs (7 atoms, 36 k-points, cell with vacuum): from 6 s (bands at 12 k-points) to 13 s (bands at 51 k-points) on 4 vCPUs (AMD EPYC), summing to 99 s.", "HSE06 single point with band energies, 2 runs (7 atoms, bands at 2 k-points): 13 s (36 k-points, cell with vacuum) and 13 s (98 k-points) on 16 vCPUs (AMD EPYC).", "r²SCAN+rVV10+SOC single point with band energies, 2 runs (7 atoms, 25 k-points, cell with vacuum): 7 s (with a search for the band edges over many further k-points) and 8 s (bands at 11 k-points) on 16 vCPUs (AMD EPYC).", "Together these used 22 vCPU-minutes."]}}